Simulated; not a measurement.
{"formula": "ZnSn2F6", "space_group": "P2_1/c", "property": "infrared spectrum", "method": {"name": "r²SCAN, from the harmonic vibrations at Γ and the Born charges", "program": "dft", "known_error": "In our tests of r²SCAN on 200 measured infrared and Raman lines of 41 crystals, half of the frequencies were within 1.6% and nine in ten within 7%, soft ones worst, but no intensity was compared with a measurement."}, "notes": ["By symmetry, the optical modes are 12Ag + 12Bg, seen in Raman spectra alone; and 14Au + 13Bu, seen in infrared spectra alone.", "Only a few kinds of bond are examined in naming a mode's motion, so it may also stretch others.", "The lines are at their harmonic, transverse frequencies. Stability away from Γ wasn't calculated. Intensities are areas, averaged over directions and for a mole of the formula as it's written. A relative one has the largest as 100, and is null where symmetry forbids the line. Brackets give the direction of the field that is absorbed. Only the main shares of the kinetic energy are given.", "The values leave out spin–orbit coupling.", "The remaining notes are on the crystal's structure and ground state.", "The gap of a halide in r²SCAN is typically 25 to 35% too narrow, by our tests."], "caution": "Some of these results are doubtful; see the notes after them.", "values": {"infrared_active_lines": 27, "strongest_line_cm-1": 354, "its_intensity_km_per_mol": 337, "total_intensity_km_per_mol": 2429, "highest_polar_longitudinal_frequency_cm-1": 487, "lines": [{"frequency_cm-1": 33, "symmetry": "Au (∥ b)", "relative_intensity": 4, "raman_active": false, "kinetic_energy": "Sn 57%, F 28%, Zn 16%"}, {"frequency_cm-1": 43, "symmetry": "Ag", "relative_intensity": null, "raman_active": true, "kinetic_energy": "Sn 67%, F 33%"}, {"frequency_cm-1": 51, "symmetry": "Au (∥ b)", "relative_intensity": 2, "raman_active": false, "kinetic_energy": "Sn 75%"}, {"frequency_cm-1": 60, "symmetry": "Ag", "relative_intensity": null, "raman_active": true, "kinetic_energy": "Sn 78%, F 22%"}, {"frequency_cm-1": 61, "symmetry": "Bg", "relative_intensity": null, "raman_active": true, "kinetic_energy": "Sn 74%, F 26%"}, {"frequency_cm-1": 66, "symmetry": "Bu (⊥ b)", "relative_intensity": 2, "raman_active": false, "kinetic_energy": "Sn 72%, F 20%"}, {"frequency_cm-1": 78, "symmetry": "Bg", "relative_intensity": null, "raman_active": true, "kinetic_energy": "Sn 81%, F 19%"}, {"frequency_cm-1": 79, "symmetry": "Ag", "relative_intensity": null, "raman_active": true, "kinetic_energy": "Sn 76%, F 24%"}, {"frequency_cm-1": 79, "symmetry": "Bu (⊥ b)", "relative_intensity": 2, "raman_active": false, "kinetic_energy": "F 57%, Zn 33%"}, {"frequency_cm-1": 83, "symmetry": "Bg", "relative_intensity": null, "raman_active": true, "kinetic_energy": "Sn 57%, F 43%"}, {"frequency_cm-1": 94, "symmetry": "Au (∥ b)", "relative_intensity": 0, "raman_active": false, "kinetic_energy": "F 64%, Sn 25%"}, {"frequency_cm-1": 102, "symmetry": "Bg", "relative_intensity": null, "raman_active": true, "kinetic_energy": "F 72%, Sn 28%"}, {"frequency_cm-1": 105, "symmetry": "Bu (⊥ b)", "relative_intensity": 7, "raman_active": false, "kinetic_energy": "F 61%, Sn 26%"}, {"frequency_cm-1": 114, "symmetry": "Au (∥ b)", "relative_intensity": 9, "raman_active": false, "kinetic_energy": "F 48%, Sn 27%, Zn 25%"}, {"frequency_cm-1": 116, "symmetry": "Ag", "relative_intensity": null, "raman_active": true, "kinetic_energy": "F 79%, Sn 21%"}, {"frequency_cm-1": 126, "symmetry": "Au (∥ b)", "relative_intensity": 1, "raman_active": false, "kinetic_energy": "F 69%, Zn 28%"}, {"frequency_cm-1": 132, "symmetry": "Bu (⊥ b)", "relative_intensity": 3, "raman_active": false, "kinetic_energy": "F 91%"}, {"frequency_cm-1": 143, "symmetry": "Au (∥ b)", "relative_intensity": 5, "raman_active": false, "kinetic_energy": "F 61%, Zn 35%"}, {"frequency_cm-1": 146, "symmetry": "Bg", "relative_intensity": null, "raman_active": true, "kinetic_energy": "F 96%"}, {"frequency_cm-1": 156, "symmetry": "Ag", "relative_intensity": null, "raman_active": true, "kinetic_energy": "F 93%"}, {"frequency_cm-1": 159, "symmetry": "Bu (⊥ b)", "relative_intensity": 3, "raman_active": false, "kinetic_energy": "Zn 53%, F 25%, Sn 21%"}, {"frequency_cm-1": 169, "symmetry": "Au (∥ b)", "relative_intensity": 3, "raman_active": false, "kinetic_energy": "F 57%, Zn 38%"}, {"frequency_cm-1": 172, "symmetry": "Bu (⊥ b)", "relative_intensity": 29, "raman_active": false, "kinetic_energy": "F 64%, Zn 29%"}, {"frequency_cm-1": 186, "symmetry": "Bu (⊥ b)", "relative_intensity": 59, "raman_active": false, "kinetic_energy": "F 54%, Zn 44%"}, {"frequency_cm-1": 189, "symmetry": "Ag", "relative_intensity": null, "raman_active": true, "kinetic_energy": "F 95%"}, {"frequency_cm-1": 194, "symmetry": "Au (∥ b)", "relative_intensity": 0, "raman_active": false, "kinetic_energy": "F 58%, Zn 38%"}, {"frequency_cm-1": 213, "symmetry": "Bg", "relative_intensity": null, "raman_active": true, "kinetic_energy": "F 97%"}, {"frequency_cm-1": 247, "symmetry": "Ag", "relative_intensity": null, "raman_active": true, "kinetic_energy": "F 94%"}, {"frequency_cm-1": 253, "symmetry": "Ag", "relative_intensity": null, "raman_active": true, "kinetic_energy": "F 99%", "motion": "stretches Zn–F"}, {"frequency_cm-1": 255, "symmetry": "Bg", "relative_intensity": null, "raman_active": true, "kinetic_energy": "F 96%", "motion": "stretches Zn–F"}, {"frequency_cm-1": 293, "symmetry": "Bu (⊥ b)", "relative_intensity": 39, "raman_active": false, "kinetic_energy": "F 68%, Zn 24%"}, {"frequency_cm-1": 296, "symmetry": "Bg", "relative_intensity": null, "raman_active": true, "kinetic_energy": "F 87%"}, {"frequency_cm-1": 306, "symmetry": "Bg", "relative_intensity": null, "raman_active": true, "kinetic_energy": "F 95%", "motion": "stretches Zn–F"}, {"frequency_cm-1": 311, "symmetry": "Ag", "relative_intensity": null, "raman_active": true, "kinetic_energy": "F 85%, Sn 15%"}, {"frequency_cm-1": 321, "symmetry": "Au (∥ b)", "relative_intensity": 62, "raman_active": false, "kinetic_energy": "F 64%, Zn 28%", "motion": "stretches Zn–F"}, {"frequency_cm-1": 322, "symmetry": "Bu (⊥ b)", "relative_intensity": 38, "raman_active": false, "kinetic_energy": "F 66%, Zn 28%", "motion": "stretches Zn–F"}, {"frequency_cm-1": 331, "symmetry": "Au (∥ b)", "relative_intensity": 43, "raman_active": false, "kinetic_energy": "F 70%, Zn 24%", "motion": "stretches Zn–F"}, {"frequency_cm-1": 343, "symmetry": "Au (∥ b)", "relative_intensity": 34, "raman_active": false, "kinetic_energy": "F 72%, Zn 19%"}, {"frequency_cm-1": 351, "symmetry": "Ag", "relative_intensity": null, "raman_active": true, "kinetic_energy": "F 91%", "motion": "stretches Sn–F"}, {"frequency_cm-1": 354, "symmetry": "Bu (⊥ b)", "relative_intensity": 100, "raman_active": false, "kinetic_energy": "F 75%, Zn 20%", "motion": "stretches Zn–F"}, {"frequency_cm-1": 362, "symmetry": "Ag", "relative_intensity": null, "raman_active": true, "kinetic_energy": "F 90%", "motion": "stretches Sn–F"}, {"frequency_cm-1": 363, "symmetry": "Bg", "relative_intensity": null, "raman_active": true, "kinetic_energy": "F 89%", "motion": "stretches Sn–F"}, {"frequency_cm-1": 381, "symmetry": "Au (∥ b)", "relative_intensity": 9, "raman_active": false, "kinetic_energy": "F 90%", "motion": "stretches Sn–F and Zn–F"}, {"frequency_cm-1": 382, "symmetry": "Bu (⊥ b)", "relative_intensity": 87, "raman_active": false, "kinetic_energy": "F 84%", "motion": "stretches Zn–F and Sn–F"}, {"frequency_cm-1": 385, "symmetry": "Bu (⊥ b)", "relative_intensity": 91, "raman_active": false, "kinetic_energy": "F 90%", "motion": "stretches Sn–F"}, {"frequency_cm-1": 393, "symmetry": "Au (∥ b)", "relative_intensity": 41, "raman_active": false, "kinetic_energy": "F 89%", "motion": "stretches Zn–F and Sn–F"}, {"frequency_cm-1": 436, "symmetry": "Bu (⊥ b)", "relative_intensity": 35, "raman_active": false, "kinetic_energy": "F 89%", "motion": "stretches Sn–F"}, {"frequency_cm-1": 446, "symmetry": "Bg", "relative_intensity": null, "raman_active": true, "kinetic_energy": "F 88%", "motion": "stretches Sn–F"}, {"frequency_cm-1": 447, "symmetry": "Au (∥ b)", "relative_intensity": 12, "raman_active": false, "kinetic_energy": "F 90%", "motion": "stretches Sn–F"}, {"frequency_cm-1": 469, "symmetry": "Ag", "relative_intensity": null, "raman_active": true, "kinetic_energy": "F 96%", "motion": "stretches Sn–F and Zn–F"}, {"frequency_cm-1": 477, "symmetry": "Bg", "relative_intensity": null, "raman_active": true, "kinetic_energy": "F 91%", "motion": "stretches Sn–F"}]}, "structure": {"cell": {"a": 5.561, "b": 7.785, "c": 9.165, "beta": 124.12}, "sites": [["Zn", "2a", 0, 0, 0], ["Sn", "4e", 0.2749, 0.1281, 0.7435], ["F", "4e", 0.1853, 0.11, 0.2384], ["F", "4e", 0.2889, 0.6965, 0.6062], ["F", "4e", 0.2969, 0.1322, 0.9807]], "relaxed_in": "r²SCAN", "starting_structure": "a calculated one from the Alexandria database"}, "ground_state": {"method": "r²SCAN", "program": "dft", "energy_above_hull_meV_per_atom": 22, "magnetic_order": "none"}, "notes_on_the_results": {"notes": ["The second strongest line, at 385 cm⁻¹, is 91% as strong as the strongest, so a small error could make them change places.", "The Born charges, as means over directions and each element's atoms, are 2.32 for Zn, 2.58 for Sn and −1.25 for F. A line's dipole needn't follow from the mean Born charges, since their principal values run from −2.24 to −0.54 for F."]}, "run_times": {"this_property": ["r²SCAN DFPT Γ-point phonons, permittivity and Born charges with their ground state (18 atoms, 36 k-points, further k-points of its own for the field's response): 37 s on 16 vCPUs (AMD EPYC)."]}}